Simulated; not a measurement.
{"material": "amorphous SiO₂/largely crystalline HfO₂ with an oxide layer of Tm, at 3.6×10¹⁴ cations/cm²", "family": "thinner and thicker dipole layers between amorphous silica and largely crystalline hafnia", "design": {"dopant": "Tm", "codopant": null, "share": 50, "cations": 4}, "added_cations_1e14_per_cm2": {"Tm": 3.63}, "method": "Learned potentials made this structure. NEP89 quenched the two films, and PET-MAD relaxed them, and then, with every mass set to 25 u, melted the middle of the stack at 5000 K, held it at 3200 K for 4.5 ps, cooled it to 1400 K in 9 ps and then to 100 K, and relaxed it. r²SCAN in our DFT code at 500 eV (PAW, Γ point, dipole correction) then relaxed it for up to 12 steps, towards 0.12 eV/Å. Atoms tagged 0 stayed where the potentials put them, and those tagged 2 moved as one body. The undoped stacks' and crystalline oxides' values were calculated beforehand in our DFT code, with the same PAW files. A threshold shift is the vacuum step of a blank, which is the same stack with a layer of HfO₂, less this stack's. The learned potential is poor for open 4f shells, so it melted Lu in place of Tm, and only the DFT relaxation tells the two apart. There Tm is trivalent, with its 4f electrons held in the core, so their levels are left out of the gap. The blank's layer has as many cations as this one. What HSE06 adds to the blank is taken from a blank with eight. No cell was tested for whether bonds still join the silica to the hafnia.", "check_against_measurements": "At this dose the method failed its check. With La, Al and Y, mean shifts from the blank were 0.165 V off, where predicting no shift gives 0.166, though the three came out in the measured order. From the stack with no layer, which wasn't the check's zero, they were 0.05 V off. The measured values were interpolated or scaled from other doses, and the other elements and quantities are unchecked at this one. No measured shift was compared for Tm.", "limits": "There is no silicon channel, gate metal or fixed charge, and the layer was put at the interface by hand. The potentials have no explicit long-range electrostatics. PET-MAD's energies favour large dipoles more than r²SCAN's do, so it probably exaggerates differences between layers. The slab's free faces can set its gap. The melt's height is fixed by an assumed volume for each oxide, which the added thickness mostly repeats.", "note": "This is one small glass. Its step scatters from glass to glass by 0.6 to 1.2 V, depending on the layer, so only the mean of many is a prediction. A state's shares are as our DFT code divides it among the atoms, and another division would give other shares.", "caution": "Some of these results are doubtful; see the notes after them.", "zero_of_the_shifts": "The blank only adds HfO₂ to HfO₂, which should shift nothing, yet its vacuum step lies 0.21 ± 0.05 V from that of the stack with no layer, for an unknown cause. So the zero of these shifts is unsure by about that much, and those from the blank were mostly more negative than the measured ones. This layer's mean shift is negative from the blank and positive from the stack with no layer, so the calculation doesn't show which way it moves a threshold.", "threshold_shift_of_all_cells_V": {"mean": -0.012, "standard_error": 0.068, "cells": 128, "mean_from_the_stack_with_no_layer": 0.201}, "r2SCAN": {"vacuum_step_hafnia_less_silica_eV": -1.37, "slab_gap_eV": 4.488, "highest_filled_state_shares": {"Si": 0.0, "O": 0.95, "Hf": 0.02, "Tm": 0.02}, "lowest_empty_state_shares": {"Si": 0.0, "O": 0.4, "Hf": 0.6, "Tm": 0.0}, "threshold_shift_V": 0.036, "largest_force_left_eV_per_angstrom": 0.062, "dopants": {"Tm": {"effective_coordination_number": 4.86, "oxygen_bond_angstrom": 2.197, "share_of_its_oxygens_on_Si": 0.47, "share_of_its_oxygens_on_Hf": 0.79}}, "Si_O_Si_bridges": 42, "oxygens_on_one_Si": 12, "O_O_bonds": 0}, "structure_from_the_learned_potentials": {"cell_angstrom": [10.5, 10.5, 28.0], "elements": "Si O O Si Si O O O O Si O O O Si O Si O Si O O O O Si O Si Si Si Si O O Si O O O Si Si Si Si O O O O Si O O O Si O O O O O O O O Si O O O O O O O O O Si O Si O Si O Si O O O Hf O O Hf O Hf Hf Hf O O Hf Hf O Hf O O O Hf O Hf O O O O O Hf Hf O O Hf O Hf O O O O O O Hf Hf O O Hf O O O O O Hf O Hf O O O Hf O Hf O O O Hf Hf O O Hf O O O O Tm O O Tm O Tm Tm O O O", "tags": "0111101011101010110111000111001100110100100001010011111111011110001000012122112121212112222112111121222122111121111221221211222222122112121121211111111111", "positions_angstrom": [[6.169, 8.598, 8.506], [10.206, 10.191, 12.394], [10.079, 3.22, 9.506], [9.261, 10.001, 11.127], [8.535, 5.791, 11.242], [3.147, 6.063, 6.747], [6.11, 0.196, 13.162], [7.966, 6.501, 6.004], [5.374, 8.048, 9.79], [6.581, 9.222, 12.689], [8.668, 3.681, 14.133], [3.481, 0.656, 8.167], [6.675, 0.889, 15.716], [1.668, 5.991, 7.438], [4.763, 1.942, 14.507], [1.436, 3.488, 6.138], [0.432, 8.778, 17.257], [10.154, 3.611, 13.62], [7.749, 8.847, 8.698], [0.49, 5.039, 13.915], [4.907, 1.305, 10.189], [1.009, 6.894, 11.897], [9.06, 3.06, 6.484], [9.16, 4.525, 7.128], [2.323, 1.757, 8.355], [0.22, 4.1, 10.66], [6.07, 4.494, 11.486], [1.9, 6.341, 10.575], [2.502, 4.258, 5.125], [5.231, 5.897, 5.347], [8.755, 7.839, 9.406], [9.9, 5.481, 10.467], [0.892, 1.212, 8.876], [1.892, 6.64, 8.917], [4.863, 7.351, 11.128], [1.38, 2.348, 15.568], [6.396, 6.218, 6.491], [0.071, 6.465, 13.172], [6.425, 4.864, 7.428], [9.197, 1.808, 7.517], [8.992, 6.212, 12.737], [5.918, 7.503, 7.347], [6.14, 3.351, 6.851], [2.119, 2.193, 6.802], [5.834, 2.175, 7.921], [2.917, 2.81, 9.428], [3.899, 4.96, 5.775], [5.923, 3.716, 12.875], [10.445, 3.09, 5.544], [4.702, 3.563, 6.102], [7.726, 9.532, 11.59], [3.484, 2.904, 12.061], [1.724, 4.721, 10.672], [10.37, 3.36, 12.038], [5.638, 6.052, 11.688], [4.072, 2.687, 10.575], [5.145, 3.897, 10.317], [9.104, 0.781, 10.091], [7.493, 2.953, 5.969], [3.396, 5.817, 14.199], [7.86, 7.029, 10.498], [9.832, 8.748, 10.19], [0.821, 3.264, 16.811], [9.209, 6.753, 8.335], [0.376, 6.528, 6.517], [5.028, 0.92, 8.586], [5.091, 8.48, 12.308], [9.854, 1.72, 9.0], [5.696, 10.062, 8.086], [9.309, 6.097, 6.887], [1.32, 4.409, 7.498], [5.51, 0.523, 14.625], [7.381, 10.236, 21.057], [3.327, 6.941, 11.012], [2.127, 2.501, 22.823], [5.632, 3.872, 21.347], [6.973, 8.228, 13.885], [2.407, 8.63, 14.531], [3.883, 6.456, 22.45], [2.084, 8.877, 19.274], [2.131, 3.871, 21.35], [4.057, 3.793, 13.798], [9.13, 9.122, 21.35], [7.127, 3.52, 17.006], [5.634, 5.31, 22.874], [7.271, 2.511, 18.712], [3.876, 7.678, 18.58], [7.38, 7.71, 20.866], [0.383, 6.457, 22.45], [0.378, 7.709, 20.866], [9.131, 7.752, 22.823], [5.709, 8.96, 19.116], [1.927, 10.213, 17.64], [5.633, 0.061, 22.873], [5.81, 5.082, 17.117], [0.348, 2.312, 14.327], [3.795, 9.441, 17.519], [9.126, 3.31, 19.147], [2.128, 7.751, 22.825], [2.401, 1.4, 18.537], [2.13, 9.121, 21.351], [7.383, 6.457, 22.449], [3.876, 7.709, 20.867], [5.236, 1.433, 18.183], [0.381, 1.208, 22.448], [0.381, 10.235, 21.06], [0.498, 2.63, 18.725], [7.32, 6.362, 16.725], [9.26, 9.731, 15.471], [9.222, 6.398, 18.634], [0.377, 2.459, 20.864], [4.926, 9.669, 15.318], [2.064, 3.785, 19.303], [0.373, 7.441, 18.797], [7.444, 7.4, 18.637], [9.131, 0.06, 22.873], [3.874, 2.459, 20.864], [4.036, 7.752, 14.636], [0.383, 4.986, 21.06], [2.132, 0.06, 22.874], [3.892, 4.228, 17.377], [5.628, 2.502, 22.819], [2.069, 6.518, 18.122], [5.798, 10.195, 17.392], [2.134, 5.309, 22.875], [3.882, 1.208, 22.448], [9.128, 2.502, 22.819], [3.881, 4.985, 21.06], [5.629, 7.752, 22.822], [9.131, 3.873, 21.348], [5.566, 6.448, 18.713], [7.382, 1.208, 22.446], [3.88, 10.235, 21.06], [7.418, 8.802, 17.098], [7.65, 0.656, 18.176], [5.63, 9.123, 21.349], [3.851, 2.802, 18.772], [7.377, 2.461, 20.863], [5.695, 3.759, 19.237], [9.144, 10.005, 17.451], [9.132, 5.311, 22.873], [9.106, 8.878, 19.193], [7.382, 4.988, 21.058], [5.46, 4.539, 15.222], [2.498, 5.302, 16.279], [2.589, 3.329, 15.113], [0.027, 0.79, 18.093], [0.514, 9.701, 14.262], [4.134, 6.936, 16.505], [6.905, 3.004, 14.903], [8.327, 7.72, 15.286], [10.356, 7.583, 14.311], [7.633, 4.479, 11.12], [1.655, 0.749, 15.809]]}, "structure_after_r2SCAN": {"cell_angstrom": [10.5, 10.5, 28.0], "elements": "Si O O Si Si O O O O Si O O O Si O Si O Si O O O O Si O Si Si Si Si O O Si O O O Si Si Si Si O O O O Si O O O Si O O O O O O O O Si O O O O O O O O O Si O Si O Si O Si O O O Hf O O Hf O Hf Hf Hf O O Hf Hf O Hf O O O Hf O Hf O O O O O Hf Hf O O Hf O Hf O O O O O O Hf Hf O O Hf O O O O O Hf O Hf O O O Hf O Hf O O O Hf Hf O O Hf O O O O Tm O O Tm O Tm Tm O O O", "tags": "0111101011101010110111000111001100110100100001010011111111011110001000012122112121212112222112111121222122111121111221221211222222122112121121211111111111", "positions_angstrom": [[6.169, 8.598, 8.506], [10.335, 10.2, 12.343], [10.102, 3.232, 9.48], [9.349, 10.007, 11.111], [8.65, 5.831, 11.231], [3.147, 6.063, 6.747], [6.161, 0.24, 13.08], [7.966, 6.501, 6.004], [5.425, 8.057, 9.812], [6.659, 9.256, 12.681], [8.909, 3.792, 14.134], [3.481, 0.656, 8.167], [6.903, 1.01, 15.595], [1.668, 5.991, 7.438], [4.949, 2.084, 14.481], [1.436, 3.488, 6.138], [0.717, 8.987, 17.168], [10.366, 3.688, 13.563], [7.749, 8.847, 8.698], [0.696, 5.122, 13.798], [4.923, 1.296, 10.19], [1.1, 6.985, 11.825], [9.06, 3.06, 6.484], [9.16, 4.525, 7.128], [2.323, 1.757, 8.355], [0.292, 4.112, 10.609], [6.211, 4.471, 11.411], [1.967, 6.348, 10.55], [2.502, 4.258, 5.125], [5.231, 5.897, 5.347], [8.784, 7.866, 9.391], [10.006, 5.52, 10.444], [0.892, 1.212, 8.876], [1.892, 6.64, 8.917], [4.939, 7.317, 11.132], [1.644, 2.502, 15.508], [6.396, 6.218, 6.491], [0.21, 6.546, 13.12], [6.425, 4.864, 7.428], [9.197, 1.808, 7.517], [9.12, 6.282, 12.72], [5.918, 7.503, 7.347], [6.14, 3.351, 6.851], [2.119, 2.193, 6.802], [5.834, 2.175, 7.921], [2.958, 2.807, 9.422], [3.899, 4.96, 5.775], [6.125, 3.712, 12.815], [10.445, 3.09, 5.544], [4.702, 3.563, 6.102], [7.836, 9.518, 11.618], [3.623, 3.022, 12.046], [1.799, 4.729, 10.653], [10.464, 3.363, 11.987], [5.719, 6.011, 11.663], [4.145, 2.716, 10.552], [5.279, 3.866, 10.25], [9.116, 0.795, 10.103], [7.493, 2.953, 5.969], [3.63, 5.969, 14.168], [7.933, 7.063, 10.52], [9.886, 8.781, 10.129], [1.059, 3.413, 16.74], [9.209, 6.753, 8.335], [0.376, 6.528, 6.517], [5.028, 0.92, 8.586], [5.185, 8.445, 12.321], [9.854, 1.72, 9.0], [5.696, 10.062, 8.086], [9.309, 6.097, 6.887], [1.32, 4.409, 7.498], [5.674, 0.658, 14.564], [7.658, 10.46, 20.992], [3.418, 6.898, 10.973], [2.404, 2.724, 22.758], [5.908, 4.096, 21.283], [7.003, 8.311, 13.938], [2.668, 8.728, 14.46], [4.16, 6.679, 22.386], [2.334, 9.093, 19.219], [2.408, 4.094, 21.285], [4.275, 3.959, 13.747], [9.407, 9.346, 21.285], [7.373, 3.71, 16.935], [5.911, 5.534, 22.809], [7.549, 2.726, 18.644], [4.145, 7.86, 18.524], [7.657, 7.934, 20.801], [0.66, 6.681, 22.386], [0.655, 7.933, 20.801], [9.408, 7.976, 22.759], [6.011, 9.167, 19.064], [2.208, 10.414, 17.587], [5.91, 0.284, 22.808], [6.058, 5.278, 17.047], [0.614, 2.423, 14.266], [4.073, 9.625, 17.507], [9.4, 3.521, 19.081], [2.405, 7.974, 22.761], [2.67, 1.601, 18.491], [2.407, 9.345, 21.287], [7.66, 6.681, 22.385], [4.153, 7.933, 20.802], [5.511, 1.633, 18.118], [0.658, 1.432, 22.383], [0.658, 10.459, 20.995], [0.771, 2.82, 18.666], [7.574, 6.552, 16.694], [9.514, 9.872, 15.399], [9.497, 6.644, 18.556], [0.654, 2.682, 20.799], [5.116, 9.83, 15.314], [2.335, 3.991, 19.234], [0.647, 7.678, 18.729], [7.697, 7.617, 18.592], [9.408, 0.284, 22.809], [4.152, 2.682, 20.8], [4.32, 7.888, 14.575], [0.66, 5.21, 20.996], [2.409, 0.283, 22.809], [4.156, 4.409, 17.314], [5.905, 2.726, 22.754], [2.342, 6.736, 18.077], [6.066, 10.392, 17.328], [2.411, 5.533, 22.81], [4.158, 1.432, 22.384], [9.405, 2.726, 22.755], [4.158, 5.209, 20.995], [5.906, 7.975, 22.757], [9.408, 4.096, 21.283], [5.833, 6.652, 18.668], [7.659, 1.432, 22.382], [4.157, 10.458, 20.995], [7.681, 8.998, 17.043], [7.931, 0.887, 18.06], [5.908, 9.346, 21.284], [4.126, 2.996, 18.712], [7.654, 2.685, 20.798], [5.968, 3.968, 19.175], [9.418, 10.208, 17.379], [9.409, 5.534, 22.809], [9.39, 9.112, 19.129], [7.659, 5.211, 20.993], [5.705, 4.711, 15.148], [2.753, 5.49, 16.239], [2.834, 3.507, 15.072], [0.304, 0.98, 18.032], [0.769, 9.795, 14.197], [4.425, 7.084, 16.466], [7.116, 3.128, 14.846], [8.527, 7.89, 15.248], [10.553, 7.677, 14.254], [7.769, 4.51, 11.049], [1.955, 0.913, 15.751]]}, "notes_on_the_results": {"known_limit": "Where our DFT code holds a lanthanide's 4f shell in the core, it uses pslibrary's PAW files with an added f projector. That projector was set by agreement with VASP, so a repeat in VASP isn't wholly independent. "}, "run_times": ["melt and quench of 2 cells with the learned potential PET-MAD, 64 runs (154 atoms): 1,906 to 5,126 s each on 4 vCPUs (AMD EPYC, Intel Xeon).", "r²SCAN relaxation in our DFT code, 128 runs (154 atoms): 114 to 823 s each on 16 vCPUs (AMD EPYC, Intel Xeon).", "HSE06 single point in our DFT code, 4 runs (154 atoms): 477 to 564 s each on 16 vCPUs (AMD EPYC)."]}